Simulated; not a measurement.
{"formula": "C35H24Cu2N2O14", "space_group": "P-1", "property": "band gap", "method": {"name": "HSE06, without phonons or spin–orbit coupling", "program": "dft", "known_error": "In our tests on nine magnetic oxides of copper, HSE06's gap was always wider than the measured one, by 1.4 eV on average."}, "notes": ["Excitations within a partly filled d shell can absorb light far below this gap.", "Coordinates of k are in the reciprocal axes of the conventional cell.", "The remaining notes are on the crystal's structure and ground state.", "r²SCAN binds monovalent Cu in oxides too weakly against divalent Cu and the metal, by about 0.1 eV for each Cu atom in our test against measurement. So it makes Cu₂O unstable against CuO and Cu, though the real one is stable.", "r²SCAN+rVV10 can choose the wrong magnetic order, or give one to a crystal that really has none."], "values": {"band_gap_eV": 3.98, "gap_type": "direct", "valence_top_at": "zone-boundary point k = (0.5, 0.5, 0)", "conduction_bottom_at": "zone-boundary point k = (0.5, 0.5, 0)", "least_direct_gap_eV": 3.98, "sizes_of_the_largest_moments_within_atomic_spheres_μB": {"Cu": 0.76}}, "structure": {"cell": {"a": 9.475, "b": 10.035, "c": 10.865, "alpha": 70.62, "beta": 66.12, "gamma": 63.01}, "sites": [["N", "2i", 0.148, 0.4853, 0.5073], ["H", "2i", 0.0096, 0.6026, 0.6681], ["H", "2i", -0.0011, 0.8923, 0.6259], ["H", "2i", 0.0631, 0.7084, 0.2624], ["H", "2i", 0.1842, 0.8553, 0.3021], ["H", "2i", 0.2164, 0.0888, 0.1456], ["H", "2i", 0.2638, 0.3715, 0.3445], ["H", "2i", 0.2424, 0.1996, 0.6913], ["H", "2i", 0.2522, 0.2194, 0.9043], ["H", "2i", 0.3678, 0.6668, 0.0882], ["H", "2i", 0.3897, 0.0794, 0.2714], ["H", "2i", 0.4231, 0.9514, 0.6146], ["H", "2i", 0.4033, 0.7964, 0.8452], ["Cu", "2i", 0.3748, 0.4848, 0.5029], ["C", "1a", 0, 0, 0], ["C", "2i", 0.004, 0.5571, 0.5933], ["C", "2i", 0.0516, 0.9, 0.3176], ["C", "2i", 0.0172, 0.1844, 0.7029], ["C", "2i", 0.0498, 0.9606, 0.6412], ["C", "2i", 0.1296, 0.5725, 0.9898], ["C", "2i", 0.1451, 0.4283, 0.414], ["C", "2i", 0.1881, 0.132, 0.6787], ["C", "2i", 0.2208, 0.9066, 0.6182], ["C", "2i", 0.2898, 0.9937, 0.6354], ["C", "2i", 0.3077, 0.1419, 0.0953], ["C", "2i", 0.3272, 0.215, 0.9599], ["C", "2i", 0.329, 0.7559, 0.5762], ["C", "2i", 0.405, 0.1371, 0.1654], ["C", "2i", 0.4448, 0.2834, 0.8934], ["C", "2i", 0.4575, 0.7216, 0.036], ["C", "2i", 0.4647, 0.3634, 0.7482], ["C", "2i", 0.478, 0.7941, 0.9002], ["O", "2i", 0.0278, 0.8863, 0.9726], ["O", "2i", 0.0947, 0.5985, 0.8912], ["O", "2i", 0.1641, 0.5472, 0.0885], ["O", "2i", 0.2591, 0.6836, 0.561], ["O", "2i", 0.3636, 0.3762, 0.6929], ["O", "2i", 0.4182, 0.5872, 0.3094], ["O", "2i", 0.483, 0.7109, 0.5586]], "relaxed_in": "r²SCAN+rVV10", "starting_structure": "a measured one from the Crystallography Open Database"}, "ground_state": {"method": "r²SCAN+rVV10", "program": "dft", "energy_above_hull_meV_per_atom": 213, "band_gap_eV": 1.31, "magnetic_order": "antiferromagnetic"}, "notes_on_the_results": {"notes": ["The conduction bands are as low at the zone-boundary point k = (0, 0.5, 0.5), to within 0.01 eV."]}, "run_times": {"this_property": ["HSE06 single point with band energies (77 atoms, 12 k-points, bands at 7 k-points, spin-polarised): 3.9 min on 32 vCPUs (AMD EPYC)."]}}